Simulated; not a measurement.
{"formula": "Ge2TeSe", "space_group": "R-3m", "property": "effective masses", "method": {"name": "r²SCAN without spin–orbit coupling or phonons, as the bare bands' conductivity masses, averaged over each edge's carriers at 300 K", "program": "The DFT code and BoltzTraP2 26.3.1", "known_error": "In our tests against HSE06 with spin–orbit coupling, r²SCAN's mean masses were 8% off for the electrons of 12 semiconductors and 13% off for the holes of nine, which were mostly too light."}, "notes": ["A carrier's mass is the harmonic mean over directions.", "The distance to the next band is the least at one k-point, among the states within 0.1 eV of the edge.", "Spin–orbit coupling on its heavy atoms can change the masses markedly.", "Coordinates of k are in the reciprocal axes of the conventional cell.", "The remaining notes are on the crystal's structure and ground state.", "The ground state's two gaps alone don't show whether spin–orbit coupling has inverted the bands.", "With spin–orbit coupling a gap in r²SCAN is usually too narrow, unless the bands are inverted, so it needn't be nearer the real one than the gap without."], "caution": "Some of these results are doubtful; see the notes after them.", "values": {"electron_mass_mₑ": 0.14, "electron_masses_by_direction_mₑ": {"in the ab plane": 0.12, "along c": 0.22}, "electron_density_of_states_mass_mₑ": 0.75, "effective_density_of_conduction_states_at_300_K_per_cm3": 1.6e+19, "conduction_bottom_at": "Γ", "distance_to_the_next_conduction_band_eV": 0.0, "hole_mass_mₑ": 0.035, "hole_masses_by_direction_mₑ": {"in the ab plane": 0.039, "along c": 0.03}, "hole_density_of_states_mass_mₑ": 0.1, "effective_density_of_valence_states_at_300_K_per_cm3": 7.9e+17, "valence_top_at": "zone-boundary point k = (0, 0.5, 1)", "distance_to_the_next_valence_band_eV": 1.53}, "structure": {"cell": {"a": 4.108, "c": 20.021}, "sites": [["Ge", "6c", 0, 0, 0.2447], ["Te", "3a", 0, 0, 0], ["Se", "3b", 0, 0, 0.5]], "relaxed_in": "r²SCAN", "starting_structure": "a calculated one from the Materials Project"}, "ground_state": {"method": "r²SCAN", "program": "dft", "energy_above_hull_meV_per_atom": 97, "magnetic_order": "none"}, "notes_on_the_results": {"notes": ["Two bands meet at the conduction bottom.", "HSE06 puts the conduction bottom at zone-boundary point k = (0, 0.5, 1), so the electrons' masses may differ from these.", "The remaining notes are on the crystal's structure and ground state.", "In r²SCAN, a gap as narrow as this crystal's is often half the real one, or less."]}, "run_times": {"this_property": ["r²SCAN single point with band energies, 6 runs (4 atoms, 256 k-points): from 4 s (bands at 58 k-points) to 23 s (bands at 320 k-points) on 4 vCPUs (AMD EPYC), summing to 75 s.", "BoltzTraP2, band interpolation and Boltzmann transport (4 atoms, 4 bands, 844 irreducible k-points): 38 s on 4 vCPUs (AMD EPYC).", "Together these used 7.5 vCPU-minutes."]}}